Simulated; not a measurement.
{"formula": "NdIrH6", "space_group": "R-3m", "property": "Bader charges", "method": {"name": "r²SCAN, with Bader's analysis of the density", "program": "our DFT code", "known_error": "In our tests on ten compounds of lanthanides with 4f in the core, our DFT code's charge on the lanthanide was 0.03 to 0.08 e higher than VASP's, and no other element's differed by more."}, "notes": ["A Bader charge is not an oxidation state: in a salt it's usually smaller, and in an alloy it also counts how the atoms share the space.", "Our own script averages the atoms' charges, and gives any maximum of the density on a bond between two like atoms of a non-metal or metalloid to those atoms.", "The values leave out spin–orbit coupling.", "The remaining notes are on the crystal's structure and ground state.", "Nd is calculated as trivalent, with its 4f electrons held in the core, so their moment and levels are left out. Its PAW file is pslibrary's, regenerated with an added f projector that was set by agreement with VASP.", "The gap in r²SCAN is usually too narrow, but the 4f levels that are left out, above all Pr's and Tb's, can really lie inside a wide gap, and make the real one narrower still.", "With spin–orbit coupling a gap in r²SCAN is usually too narrow, so it needn't be nearer the real one than the gap without.", "The ground state's values with spin–orbit coupling are our DFT code's without it, plus the changes that VASP finds in r²SCAN, since our DFT code can't add it with our PAW files that hold 4f electrons in the core."], "caution": "The crystal's structure or ground state is in some doubt; see the notes after the results.", "values": {"mean_charges_e": {"Nd": 2.07, "Ir": -0.02, "H": -0.34}, "mean_basin_volumes_Å3": {"Nd": 18.1, "Ir": 18.8, "H": 5.8}}, "structure": {"cell": {"a": 4.585, "c": 11.847}, "sites": [["Nd", "3a", 0, 0, 0], ["Ir", "3b", 0, 0, 0.5], ["H", "18h", 0.1596, 0.8404, 0.2431]], "relaxed_in": "r²SCAN", "starting_structure": "a calculated one from the Alexandria database"}, "ground_state": {"method": "r²SCAN", "program": "our DFT code", "energy_above_hull_meV_per_atom": 0, "magnetic_order_without_4f_moments": "none"}, "notes_on_the_results": {"notes": ["The remaining notes are on the crystal's structure and ground state.", "The ground state's band edges weren't searched for again with spin–orbit coupling, so its gap with that may be too wide."]}, "run_times": {"this_property": ["Our DFT code, r²SCAN single point with Bader charges (8 atoms, 8×8×8 k-mesh): 8 s on 4 vCPUs (Intel Xeon)."]}}